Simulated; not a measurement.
{"material": "amorphous SiO₂/largely crystalline HfO₂ with an oxide layer of 50% Ce and 50% Sc", "family": "dipole layers between amorphous silica and largely crystalline hafnia", "design": {"dopant": "Sc", "codopant": "Ce", "share": 50}, "added_cations_1e14_per_cm2": {"Ce": 3.63, "Sc": 3.63}, "method": "Learned potentials made this structure. NEP89 quenched the two films, and PET-MAD relaxed them, and then, with every mass set to 25 u, melted the middle of the stack at 5000 K, held it at 3200 K for 4.5 ps, cooled it to 1400 K in 9 ps and then to 100 K, and relaxed it. r²SCAN at 500 eV (PAW, Γ point, dipole correction) then relaxed it for up to 12 steps, towards 0.12 eV/Å. Atoms tagged 0 stayed where the potentials put them, and those tagged 2 moved as one body. The undoped stacks' and crystalline oxides' values were calculated beforehand in the DFT code, with the same PAW files. A threshold shift is the vacuum step of a blank, which is the same stack with a layer of HfO₂, less this stack's.", "check_against_measurements": "This method missed its check: for six elements, differences between mean shifts were 0.32 V off, where 0.25 was allowed and predicting no change gives 0.44. That supports a large change's direction, and not its size. The other quantities are unchecked. No measured shift was compared for Ce. Measured with Sc alone, in other stacks: −0.05 V for a whole film of its oxide, with fixed charge taken out (Adachi et al., ECS Transactions 11(4), 157, 2007).", "limits": "There is no silicon channel, gate metal or fixed charge, and the layer was put at the interface by hand. The potentials have no explicit long-range electrostatics. PET-MAD's energies favour large dipoles more than r²SCAN's do, so it probably exaggerates differences between layers. The slab's free faces can set its gap. The melt's height is fixed by an assumed volume for each oxide, which the added thickness mostly repeats.", "note": "This is one small glass. Its step scatters from glass to glass by 0.6 to 1.2 V, depending on the layer, so only the mean of many is a prediction. A state's shares are as the DFT code divides it among the atoms, and another division would give other shares.", "zero_of_the_shifts": "The blank only adds HfO₂ to HfO₂, which should shift nothing, yet its vacuum step lies 0.26 ± 0.05 V from that of the stack with no layer, for an unknown cause. So the zero of these shifts is unsure by about that much, and those from the blank were mostly more negative than the measured ones.", "threshold_shift_of_all_cells_V": {"mean": -0.417, "standard_error": 0.062, "cells": 126, "mean_from_the_stack_with_no_layer": -0.152}, "r2SCAN": {"vacuum_step_hafnia_less_silica_eV": -1.317, "slab_gap_eV": 1.614, "highest_filled_state_shares": {"O": 0.95, "Si": 0.0, "Hf": 0.05, "Ce": 0.0, "Sc": 0.0}, "lowest_empty_state_shares": {"O": 0.03, "Si": 0.0, "Hf": 0.0, "Ce": 0.96, "Sc": 0.0}, "threshold_shift_V": -0.508, "largest_force_left_eV_per_angstrom": 1.588, "dopants": {"Ce": {"effective_coordination_number": 4.66, "oxygen_bond_angstrom": 2.193, "share_of_its_oxygens_on_Si": 0.37, "share_of_its_oxygens_on_Hf": 0.68}, "Sc": {"effective_coordination_number": 5.22, "oxygen_bond_angstrom": 2.074, "share_of_its_oxygens_on_Si": 0.16, "share_of_its_oxygens_on_Hf": 0.84}}, "Si_O_Si_bridges": 44, "oxygens_on_one_Si": 8, "O_O_bonds": 0}, "structure_from_the_learned_potentials": {"cell_angstrom": [10.5, 10.5, 29.0], "elements": "O Si O O O O O O Si Si O O O Si O O O Si O O Si O O O Si Si O Si Si Si Si O O O O O O Si Si O Si O Si O O O O O Si Si O O O Si O O O Si O O Si O Si O O Si Si O O O O O Hf O O O Hf O O O O O O O O O Hf O Hf O O O O O O O Hf O O O O O Hf O Hf O O O Hf O Hf Hf Hf O O O Hf O Hf Hf O O O Hf Hf O Hf O Hf O O Hf O O O Hf O Hf Hf Hf O Hf O O Ce O O O Sc O O O Ce O O Sc O Ce Ce Sc O O O O O Sc", "tags": "1100001100011111010100011011000110001000100101011100010010010101011010002121112222112222121221221112211112122222121211112112212221221111121221111111111111111111111111", "positions_angstrom": [[9.015, 2.66, 11.52], [0.746, 1.25, 9.298], [7.84, 9.416, 5.662], [8.157, 5.403, 7.451], [1.144, 0.239, 5.909], [3.814, 4.537, 5.649], [7.167, 9.312, 10.468], [6.462, 1.02, 9.793], [5.002, 1.686, 6.184], [2.759, 5.348, 6.612], [5.724, 2.92, 5.438], [6.331, 3.04, 12.146], [4.639, 9.491, 10.047], [4.335, 8.881, 11.515], [4.032, 7.278, 11.674], [6.987, 0.3, 18.951], [7.448, 3.324, 8.96], [10.116, 3.647, 10.888], [1.737, 1.59, 8.031], [1.434, 0.378, 10.532], [8.158, 5.497, 5.824], [0.932, 2.723, 5.71], [3.029, 6.828, 6.03], [9.41, 4.745, 9.877], [9.752, 8.251, 11.722], [9.995, 9.21, 8.714], [9.8, 8.519, 10.137], [10.259, 5.567, 13.088], [6.322, 9.556, 6.228], [4.019, 7.942, 6.646], [8.679, 4.283, 8.501], [5.383, 5.799, 9.96], [8.319, 8.418, 12.484], [1.177, 5.092, 6.511], [6.14, 9.698, 7.846], [0.122, 8.522, 5.666], [8.799, 5.086, 13.647], [4.744, 5.787, 8.508], [5.435, 4.437, 5.893], [9.903, 0.354, 8.764], [5.05, 5.953, 11.553], [5.652, 0.36, 5.568], [0.051, 3.935, 6.288], [4.204, 4.632, 11.994], [9.838, 3.474, 7.683], [4.894, 3.039, 10.038], [8.956, 8.503, 7.702], [1.529, 0.716, 13.417], [1.533, 10.325, 12.055], [6.083, 2.429, 9.11], [4.578, 7.365, 8.082], [5.369, 8.294, 5.814], [9.338, 4.465, 5.335], [7.168, 9.522, 12.108], [8.583, 6.984, 5.424], [2.973, 9.179, 6.555], [0.551, 2.688, 9.994], [1.333, 9.26, 6.512], [5.412, 1.902, 7.729], [3.941, 1.99, 12.482], [9.041, 8.372, 6.08], [10.208, 6.764, 11.993], [1.845, 1.586, 6.411], [5.59, 9.21, 12.508], [5.596, 4.886, 7.455], [4.779, 3.118, 11.69], [6.099, 9.992, 9.445], [3.397, 1.702, 6.001], [0.297, 9.319, 12.356], [3.217, 5.222, 8.194], [0.969, 8.95, 8.069], [6.674, 5.241, 5.194], [6.446, 7.718, 23.38], [4.278, 7.388, 17.933], [10.402, 5.979, 23.753], [1.269, 5.902, 19.995], [5.079, 4.153, 19.58], [9.324, 2.496, 20.155], [2.344, 9.475, 23.8], [5.149, 9.467, 23.749], [2.663, 4.22, 21.976], [10.444, 4.231, 21.79], [1.326, 7.904, 18.279], [1.195, 2.537, 18.958], [2.345, 5.97, 23.794], [7.919, 0.721, 21.989], [6.445, 0.718, 23.376], [7.591, 9.472, 23.806], [10.444, 7.544, 19.684], [10.45, 0.722, 21.793], [6.227, 4.126, 17.777], [10.395, 2.482, 23.744], [2.669, 0.72, 21.985], [4.158, 9.206, 15.339], [5.2, 7.712, 21.791], [7.922, 7.725, 21.995], [2.75, 2.404, 17.575], [3.924, 2.479, 20.183], [9.372, 0.842, 18.12], [5.192, 4.217, 21.783], [2.339, 2.474, 23.795], [6.429, 2.595, 19.85], [5.213, 0.838, 19.66], [9.585, 9.409, 19.989], [5.627, 7.958, 16.487], [10.452, 7.736, 21.8], [8.848, 4.158, 18.22], [7.916, 4.226, 21.983], [3.783, 5.969, 22.266], [7.586, 2.472, 23.795], [9.034, 5.975, 22.279], [1.195, 4.224, 23.373], [7.726, 5.894, 18.251], [5.198, 0.714, 21.788], [3.746, 2.786, 15.734], [5.148, 5.963, 23.745], [0.384, 0.2, 15.197], [7.178, 6.502, 16.338], [2.549, 6.138, 18.344], [5.24, 7.612, 19.7], [5.144, 2.47, 23.742], [4.373, 9.473, 20.09], [5.794, 1.326, 14.767], [1.201, 7.725, 23.383], [1.196, 0.724, 23.378], [3.912, 6.006, 20.101], [3.785, 9.471, 22.272], [7.591, 5.968, 23.804], [9.029, 2.475, 22.27], [1.723, 1.14, 16.301], [10.401, 9.483, 23.764], [3.779, 2.471, 22.265], [1.32, 8.816, 15.03], [5.074, 6.807, 14.884], [6.869, 9.477, 16.356], [7.931, 2.263, 18.525], [6.76, 8.002, 18.477], [6.441, 4.219, 23.371], [0.046, 4.3, 19.439], [9.038, 9.475, 22.284], [2.67, 7.723, 21.988], [5.739, 2.99, 16.145], [9.168, 5.949, 20.078], [6.397, 5.806, 19.742], [3.768, 0.944, 14.408], [4.381, 1.354, 17.867], [0.658, 6.116, 14.313], [2.457, 6.654, 16.224], [0.007, 0.932, 19.677], [7.56, 0.301, 12.995], [2.992, 9.519, 12.215], [0.371, 4.365, 12.137], [0.293, 7.215, 16.289], [9.469, 9.556, 16.088], [9.225, 7.436, 17.991], [6.927, 5.892, 14.296], [6.537, 4.035, 14.731], [7.986, 2.712, 13.301], [3.074, 7.588, 14.448], [7.666, 0.328, 15.217], [0.753, 5.244, 17.673], [3.476, 4.266, 18.142], [6.341, 6.183, 12.428], [9.365, 1.419, 14.646], [7.372, 1.893, 16.613], [8.299, 9.495, 17.993]]}, "structure_after_r2SCAN": {"cell_angstrom": [10.5, 10.5, 29.0], "elements": "O Si O O O O O O Si Si O O O Si O O O Si O O Si O O O Si Si O Si Si Si Si O O O O O O Si Si O Si O Si O O O O O Si Si O O O Si O O O Si O O Si O Si O O Si Si O O O O O Hf O O O Hf O O O O O O O O O Hf O Hf O O O O O O O Hf O O O O O Hf O Hf O O O Hf O Hf Hf Hf O O O Hf O Hf Hf O O O Hf Hf O Hf O Hf O O Hf O O O Hf O Hf Hf Hf O Hf O O Ce O O O Sc O O O Ce O O Sc O Ce Ce Sc O O O O O Sc", "tags": "1100001100011111010100011011000110001000100101011100010010010101011010002121112222112222121221221112211112122222121211112112212221221111121221111111111111111111111111", "positions_angstrom": [[9.136, 2.658, 11.533], [0.76, 1.22, 9.287], [7.84, 9.416, 5.662], [8.157, 5.403, 7.451], [1.144, 0.239, 5.909], [3.814, 4.537, 5.649], [7.214, 9.281, 10.383], [6.465, 1.028, 9.804], [5.002, 1.686, 6.184], [2.759, 5.348, 6.612], [5.724, 2.92, 5.438], [6.38, 2.99, 12.096], [4.677, 9.481, 10.017], [4.42, 8.872, 11.482], [4.124, 7.269, 11.653], [7.231, 0.13, 18.593], [7.448, 3.324, 8.96], [10.197, 3.64, 10.827], [1.737, 1.59, 8.031], [1.43, 0.328, 10.514], [8.158, 5.497, 5.824], [0.932, 2.723, 5.71], [3.029, 6.828, 6.03], [9.431, 4.725, 9.866], [9.806, 8.201, 11.692], [9.995, 9.21, 8.714], [9.81, 8.522, 10.126], [10.375, 5.493, 12.968], [6.322, 9.556, 6.228], [4.019, 7.942, 6.646], [8.679, 4.283, 8.501], [5.422, 5.778, 9.93], [8.42, 8.535, 12.489], [1.177, 5.092, 6.511], [6.14, 9.698, 7.846], [0.122, 8.522, 5.666], [8.986, 4.886, 13.592], [4.744, 5.787, 8.508], [5.435, 4.437, 5.893], [9.903, 0.354, 8.764], [5.166, 5.944, 11.531], [5.652, 0.36, 5.568], [0.051, 3.935, 6.288], [4.305, 4.645, 12.006], [9.838, 3.474, 7.683], [4.901, 3.057, 10.021], [8.956, 8.503, 7.702], [1.505, 0.688, 13.339], [1.595, 10.25, 12.02], [6.086, 2.433, 9.106], [4.578, 7.365, 8.082], [5.369, 8.294, 5.814], [9.338, 4.465, 5.335], [7.233, 9.531, 12.008], [8.583, 6.984, 5.424], [2.973, 9.179, 6.555], [0.601, 2.663, 9.949], [1.333, 9.26, 6.512], [5.412, 1.902, 7.729], [3.907, 2.0, 12.385], [9.041, 8.372, 6.08], [10.084, 6.663, 11.884], [1.845, 1.586, 6.411], [5.698, 9.126, 12.462], [5.596, 4.886, 7.455], [4.817, 3.118, 11.67], [6.124, 10.009, 9.423], [3.397, 1.702, 6.001], [0.477, 9.126, 12.317], [3.217, 5.222, 8.194], [0.969, 8.95, 8.069], [6.674, 5.241, 5.194], [6.78, 7.488, 23.149], [4.638, 7.157, 17.697], [10.736, 5.749, 23.523], [1.569, 5.652, 19.727], [5.545, 3.982, 19.419], [9.592, 2.242, 19.92], [2.678, 9.245, 23.57], [5.483, 9.237, 23.519], [2.997, 3.99, 21.746], [10.777, 4.001, 21.56], [1.665, 7.545, 18.085], [1.572, 2.13, 19.008], [2.679, 5.739, 23.564], [8.252, 0.491, 21.758], [6.778, 0.488, 23.146], [7.924, 9.242, 23.576], [10.757, 7.262, 19.494], [10.783, 0.492, 21.563], [6.772, 3.982, 17.658], [10.728, 2.252, 23.514], [3.002, 0.49, 21.755], [4.594, 9.115, 15.298], [5.533, 7.482, 21.561], [8.255, 7.495, 21.765], [2.909, 2.448, 17.448], [4.289, 2.326, 19.972], [9.663, 0.688, 17.801], [5.526, 3.987, 21.553], [2.672, 2.244, 23.565], [6.788, 2.356, 19.638], [5.487, 0.673, 19.388], [9.887, 9.173, 19.7], [6.014, 7.85, 16.339], [10.785, 7.506, 21.57], [9.317, 3.947, 17.966], [8.249, 3.996, 21.753], [4.117, 5.739, 22.036], [7.92, 2.241, 23.564], [9.367, 5.745, 22.049], [1.529, 3.994, 23.143], [8.075, 5.624, 18.06], [5.532, 0.484, 21.558], [3.758, 2.804, 15.503], [5.482, 5.733, 23.515], [0.498, 0.071, 15.191], [7.513, 6.337, 16.153], [2.924, 5.807, 18.116], [5.57, 7.414, 19.473], [5.478, 2.24, 23.512], [4.709, 9.286, 19.839], [5.722, 1.413, 14.634], [1.535, 7.495, 23.153], [1.529, 0.494, 23.148], [4.24, 5.781, 19.875], [4.118, 9.24, 22.042], [7.924, 5.738, 23.574], [9.362, 2.245, 22.04], [1.904, 1.104, 16.107], [10.734, 9.253, 23.534], [4.113, 2.241, 22.035], [1.774, 8.866, 14.795], [5.34, 6.666, 14.808], [7.463, 9.212, 16.013], [8.221, 2.103, 18.228], [7.094, 7.872, 18.255], [6.775, 3.989, 23.141], [0.426, 3.966, 19.274], [9.371, 9.245, 22.054], [3.003, 7.493, 21.758], [5.757, 2.967, 16.095], [9.501, 5.665, 19.892], [6.774, 5.672, 19.599], [3.686, 1.0, 14.349], [4.559, 1.328, 17.555], [0.779, 6.137, 14.124], [2.684, 6.502, 16.027], [0.251, 0.665, 19.464], [7.474, 0.398, 12.78], [3.116, 9.565, 12.195], [0.564, 4.355, 12.0], [0.644, 7.229, 16.087], [10.212, 9.067, 16.314], [9.618, 7.02, 17.797], [7.123, 5.769, 14.193], [6.608, 3.943, 14.683], [8.037, 2.637, 13.248], [3.446, 7.574, 14.333], [7.403, 0.315, 14.967], [1.649, 4.252, 17.531], [4.206, 4.087, 17.833], [6.486, 6.177, 12.339], [9.317, 0.989, 14.604], [7.411, 1.8, 16.394], [8.664, 9.286, 17.819]]}, "run_times": ["melt and quench of 2 cells with the learned potential PET-MAD, 64 runs (166 atoms): 2,159 to 4,455 s each on 4 vCPUs (AMD EPYC, Intel Xeon).", "r²SCAN relaxation, 127 runs (166 atoms): 387 to 5,953 s each on 16 vCPUs (AMD EPYC, Intel Xeon).", "HSE06 single point, 4 runs (166 atoms): 468 to 1,099 s each on 16 vCPUs (AMD EPYC, Intel Xeon)."]}